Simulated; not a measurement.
{"formula": "Mg2FeH6", "space_group": "Fm-3m", "property": "dielectric response", "method": {"name": "r²SCAN perturbation theory, at 0 K", "program": "dft", "known_error": "In our tests against measurements, in r²SCAN, electronic permittivities under 5, in transition metals' compounds, were typically 10% off (4 crystals), and static ones under 20 were 4% off (85, mostly measured at room temperature)."}, "notes": ["The indices and the reflectance, at normal incidence, hold well below the gap and above the vibrations, and the polarisability is by Clausius and Mossotti's relation.", "Tensors have x along a and y in the plane of a and b, and a Born tensor is that of the atom at its site's listed position, with a row for each direction of the field.", "The listed frequencies are harmonic, at Γ and transverse, with each degenerate set given once. Stability away from Γ wasn't calculated.", "The remaining notes are on the crystal's structure and ground state.", "The gap in r²SCAN is typically 20 to 30% too narrow, by our tests."], "structure": {"cell": {"a": 6.359}, "sites": [["Mg", "8c", 0.25, 0.25, 0.25], ["Fe", "4a", 0, 0, 0], ["H", "24e", 0.243, 0, 0]], "relaxed_in": "r²SCAN", "starting_structure": "a measured one, of the deuterated compound, from the Crystallography Open Database"}, "values": {"static_permittivity": 16.2, "electronic_permittivity": 4.81, "ionic_permittivity": 11.4, "refractive_index": 2.19, "principal_refractive_indices": [2.192, 2.192, 2.192], "birefringence": 0.0, "reflectance_below_the_gap": 0.139, "electronic_polarisability_Å3_per_formula_unit": 8.58, "static_permittivity_tensor": [[16.2, 0, 0], [0, 16.2, 0], [0, 0, 16.2]], "electronic_permittivity_tensor": [[4.81, 0, 0], [0, 4.81, 0], [0, 0, 4.81]], "born_charges_e": [{"site": "Mg", "mean": 2.1}, {"site": "Fe", "mean": -2.85}, {"site": "H", "mean": -0.23, "tensor": [[-0.73, 0, 0], [0, 0.03, 0], [0, 0, 0.03]]}], "infrared_active_frequencies_cm-1": [212, 924, 1856], "permittivity_that_each_adds": [11.1, 0.01, 0.2], "other_optical_frequencies_cm-1": [195, 236, 843, 1041, 1917, 1971], "highest_polar_longitudinal_frequency_cm-1": 1896}, "measured": ["Measured: highest zone-centre phonon 1873 cm⁻¹ (Raman and inelastic neutron scattering)."], "ground_state": {"method": "r²SCAN", "program": "dft", "energy_above_hull_meV_per_atom": 0, "magnetic_order": "none"}, "notes_on_the_results": {"notes": ["Of the 11.4 that the ions add to the mean permittivity, 11.1 comes from the vibration at 212 cm⁻¹ (kinetic energy 56% Mg and 42% Fe). The polar vibrations' mean frequency, weighted by what each adds and taken over inverse squares, is 214 cm⁻¹.", "The lowest optical vibration's kinetic energy is 100% H, and the highest one's 100% H.", "The structure's symmetry forbids piezoelectricity."]}, "run_times": {"this_property": ["r²SCAN DFPT Γ-point phonons, permittivity and Born charges with their ground state (9 atoms, 6×6×6 k-mesh, further k-points of its own for the field's response): 19 s on 4 vCPUs (AMD EPYC)."]}}